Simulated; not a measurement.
{"formula": "C7H8CuIN2O2", "space_group": "P-1", "property": "orbital make-up of the electronic states", "method": {"name": "r²SCAN+rVV10, with Löwdin's projections of the states", "program": "our DFT code", "known_error": "In our tests on 61 crystals, our DFT code and VASP agreed within 0.05 eV on a centre and 1 point on a share nine times in ten, but another choice of orbitals often changes a share by 10 to 60% of itself, and typically moves a centre by 0.1 eV, or by 0.3 for an early metal's d and 0.7 for a metal's p."}, "notes": ["Our DFT code projects the states on free atoms' orbitals, made orthogonal by Löwdin's method, and our own script averages over energy, so counts and shares are approximate.", "A shell's centre is the mean energy of the middle 80% of its filled states, over all its element's atoms, and its marks are the means around their 10% and 90% points. Its count includes its share of the bonds, so a formally empty shell has one too.", "Energies are from the valence-band top, and states are counted down to −12 eV. A shell may have gaps between its marks, so its centre is a mean and needn't be a level. Weight in a distant band can pull a mark far out, and the centre too.", "The shares of the highest filled and the lowest empty state are means over any states that are degenerate with them. Those within 0.3 eV can differ, since a flatter band nearby can outweigh that state.", "The rest of the states lies in shells that aren't named, such as most elements' outer s, or in no orbital, as between the atoms. Most metals' empty p shells aren't projected on, so their neighbours' counts and shares take in part of that weight.", "These states are calculated without spin–orbit coupling, which would split I 5p.", "The remaining notes are on the crystal's structure and ground state.", "r²SCAN binds monovalent Cu in halides too weakly against divalent Cu and the metal, by 0.3 to 0.5 eV for each Cu atom in our tests against measurement. So it makes the real CuCl, CuBr and CuI unstable, and halides with less Cu too stable.", "r²SCAN+rVV10 puts Cu's and Ag's filled d levels too high, so such a compound's gap is typically 0.6 to 1.1 eV too narrow, and can close."], "caution": "Some of these results are doubtful; see the notes after them.", "values": {"filled_shells": {"N 2p": {"electrons_per_atom": 3.6, "centre_eV": -5.96, "lower_mark_eV": -9.7, "upper_mark_eV": -1.8}, "H 1s": {"electrons_per_atom": 0.6, "centre_eV": -7.17, "lower_mark_eV": -10.0, "upper_mark_eV": -4.4}, "Cu 3d": {"electrons_per_atom": 9.8, "centre_eV": -1.2, "lower_mark_eV": -3.1, "upper_mark_eV": -0.3}, "C 2p": {"electrons_per_atom": 2.4, "centre_eV": -6.43, "lower_mark_eV": -9.6, "upper_mark_eV": -2.8}, "O 2p": {"electrons_per_atom": 4.3, "centre_eV": -5.61, "lower_mark_eV": -9.4, "upper_mark_eV": -3.0}, "I 5p": {"electrons_per_atom": 5.5, "centre_eV": -2.75, "lower_mark_eV": -4.3, "upper_mark_eV": -0.4}}, "shares_within_0.3_eV_of_the_valence_band_top_percent": {"Cu 3d": 65, "I 5p": 26, "N 2p": 4, "C 2p": 1, "H 1s": 1, "the rest": 3}, "shares_within_0.3_eV_of_the_conduction_band_bottom_percent": {"C 2p": 62, "O 2p": 16, "N 2p": 16, "Cu 3d": 2, "H 1s": 1, "I 5p": 1, "the rest": 4}, "shares_of_the_highest_filled_state_percent": {"Cu 3d": 55, "I 5p": 39, "N 2p": 3, "C 2p": 1, "the rest": 2}, "shares_of_the_lowest_empty_state_percent": {"C 2p": 63, "O 2p": 15, "N 2p": 14, "Cu 3d": 2, "I 5p": 1, "H 1s": 1, "the rest": 4}}, "structure": {"cell": {"a": 4.166, "b": 9.644, "c": 11.223, "alpha": 83.01, "beta": 89.3, "gamma": 84.39}, "sites": [["N", "2i", 0.1064, 0.1989, 0.2207], ["N", "2i", 0.2546, 0.7145, 0.6397], ["H", "2i", -0.0125, 0.9208, 0.1195], ["H", "2i", 0.0716, 0.5673, 0.917], ["H", "2i", 0.1968, 0.1244, 0.2863], ["H", "2i", 0.1484, 0.8517, -0.0131], ["H", "2i", 0.2494, 0.2226, 0.149], ["H", "2i", 0.2655, 0.5906, 0.3433], ["H", "2i", 0.3997, 0.9342, 0.0797], ["H", "2i", 0.4178, 0.37, 0.4769], ["Cu", "2i", 0.1771, 0.8875, 0.5237], ["C", "2i", 0.1111, 0.6975, 0.7486], ["C", "2i", 0.19, 0.5769, 0.8304], ["C", "2i", 0.1979, 0.8703, 0.0784], ["C", "2i", 0.4124, 0.4727, 0.7984], ["C", "2i", 0.4419, 0.5111, 0.3151], ["C", "2i", 0.4867, 0.3449, 0.8849], ["C", "2i", 0.4721, 0.6107, 0.6107], ["O", "2i", 0.2722, 0.7398, 0.1529], ["O", "2i", 0.3444, 0.3194, 0.9792], ["I", "2i", 0.2959, 0.112, 0.6258]], "relaxed_in": "r²SCAN+rVV10", "starting_structure": "a measured one from the Crystallography Open Database"}, "ground_state": {"method": "r²SCAN+rVV10", "program": "our DFT code", "energy_above_hull_meV_per_atom": 199, "magnetic_order": "none"}, "notes_on_the_results": {"notes": ["What a shell has below the lowest energy that is counted, as in the 2s bands of N, O and F, is left out, so its count can be short. That limit may run through a band here, so the marks and centres of H 1s may depend on it.", "The remaining notes are on the crystal's structure and ground state.", "Its volume ends 7% smaller than in the measured structure from which it began. The calculation leaves out thermal and zero-point expansion."]}, "run_times": {"this_property": ["Our DFT code, r²SCAN+rVV10 single point with density of states (42 atoms, 54 k-points, 420-point k-mesh for the density of states): 89 s on 16 vCPUs (AMD EPYC)."]}}